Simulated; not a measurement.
{"formula": "CsNaNbF6", "space_group": "P-31c", "property": "relaxed structure and formation energy", "method": {"name": "r²SCAN", "program": "dft", "known_error": "On oxides and halides in our tests, it missed measured formation enthalpies by 0.07 eV per atom and volumes by 1% on average. Its competing phases and elements may have used any of our builds. Put on one zero, their energies agreed within 0.13 meV per atom in nine of ten, but about one magnetic run in fifty ended in another state."}, "notes": ["A learned potential took the relaxation's first steps, and DFT finished it. No distortion of lower symmetry was looked for, except any that an order of spins or orbitals brings, so the crystal may be unstable against one.", "The hull is built from a list of measured and predicted phases of these elements, in the same method. Most of those were relaxed by a learned potential and then loosely by DFT, which in a few left the potential's cell as it was.", "In our tests the cohesive energies of 22 transition metals missed by 0.4 eV per atom on average, and a compound carries its elements' errors in proportion.", "The formation energy is relative to bcc Cs, bcc Na, bcc Nb and F₂ molecules.", "Our list of phases has no other structure of this formula, so none was compared.", "r²SCAN can choose the wrong magnetic order, or give one to a crystal that really has none."], "caution": "Some of these results are doubtful; see the notes after them.", "values": {"formation_energy_eV_per_atom": -3.218, "energy_above_hull_meV_per_atom": 33, "cohesive_energy_eV_per_atom": 4.71, "band_gap_eV": 0.87, "gap_is_direct": true, "least_direct_gap_eV": 0.87, "density_g_per_cm3": 3.24, "volume_Å3_per_atom": 20.63, "magnetic_order": "ferromagnetic", "kind_of_order_is_decided_in_this_method": false, "net_moment_μB_per_formula_unit": 1.0, "dimensions_of_bonding": 3, "is_polar": false, "nearest_neighbours_Å": {"Nb–F": 1.99, "Na–F": 2.29, "Cs–F": 3.01}, "neighbours": {"Cs": "6 F at 3.01 Å [CsF₆ octahedron, angles 81 to 99°]", "Na": "6 F at 2.29 Å", "Nb": "6 F at 1.99 Å [NbF₆ octahedron, angles 81 to 94°]", "F": "1 Nb at 1.99 Å, 1 Na at 2.29 Å and 1 Cs at 3.01 Å"}, "shortest_distances_of_other_pairs_Å": {"Na–Nb": 3.41}, "lowest_mixture_of_other_formulas": [{"formula": "Cs2NbF7", "space_group": "P2_1/c", "share_of_atoms": 0.417, "formation_energy_eV_per_atom": -3.379, "structure_is_by_analogy": true}, {"formula": "Na3NbF8", "space_group": "C2/c", "share_of_atoms": 0.333, "formation_energy_eV_per_atom": -3.264, "structure_is_by_analogy": true}, {"formula": "Cs2Nb3F9", "space_group": "C2/m", "share_of_atoms": 0.194, "formation_energy_eV_per_atom": -3.038, "structure_is_from": "Alexandria"}, {"formula": "NaF", "space_group": "Fm-3m", "share_of_atoms": 0.056, "formation_energy_eV_per_atom": -2.951, "structure_is_from": "the Materials Project"}], "energy_above_that_mixture_meV_per_atom": 33}, "structure": {"cell": {"a": 5.911, "c": 12.275}, "sites": [["Cs", "2b", 0, 0, 0], ["Na", "2c", "1/3", "2/3", 0.25], ["Nb", "2d", "2/3", "1/3", 0.25], ["F", "12i", 0.0371, 0.3969, 0.6631]], "relaxed_in": "r²SCAN", "before_relaxation": {"source": "a calculated one from the Alexandria database", "space_group": "P-31c", "cell": {"a": 6.042, "c": 12.136}, "sites": [["Cs", "2b", 0, 0, 0], ["Na", "2c", "1/3", "2/3", 0.25], ["Nb", "2d", "2/3", "1/3", 0.25], ["F", "12i", 0.0386, 0.4005, 0.6601]]}}, "notes_on_the_results": {"notes": ["The lowest orders that were compared lie within 1 meV per magnetic atom of each other, so in this method the crystal would order only below about 10 K, if at all, unless other pairs of spins couple more strongly.", "Through its 6 F, Na shares edges with 3 Nb. Through its 6 F, Nb shares edges with 3 Na. That count leaves out Cs.", "The magnetic order is undecided, since the lowest states are too close to rank with confidence.", "The band gap is direct, at M. Both edges of the gap belong to the majority spin. The valence bands are as high at a point near k = (0.64, −0.27, 0.04), to within 0.01 eV. Here k is in the reciprocal axes of the conventional cell.", "Without a U, the gap in r²SCAN of a compound with moments on an open d shell can be several times too narrow."]}, "run_times": {"relaxation_and_ground_state": ["The learned potential PET-MAD, first guess at the structure, which DFT may not use (18 atoms): 10 s on 4 vCPUs (AMD EPYC).", "r²SCAN single point, 6 runs (18 atoms): from 10 s (32 k-points, spin-polarised) to 24 s (48 k-points, spin-polarised, light settings) on 4 vCPUs, summing to 97 s.", "r²SCAN single point, 7 runs (spin-polarised): from 11 s (18 atoms, 147 k-points) to 48 s (36 atoms, 36 k-points, light settings) on 16 vCPUs, summing to 2.6 min.", "r²SCAN relaxation (18 atoms, 75 k-points, spin-polarised, 7 steps): 20 s on 16 vCPUs (Intel Xeon).", "r²SCAN single point with band energies, 2 runs (18 atoms, 147 k-points, spin-polarised): 13 s (bands at 34 k-points) and 27 s (bands at 70 k-points) on 16 vCPUs (Intel Xeon).", "Together these used 65 vCPU-minutes."]}}